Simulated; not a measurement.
{"formula": "Au2InGaSe4", "space_group": "I-4", "property": "phonon spectrum", "method": {"name": "harmonic phonons by finite displacements in r²SCAN+rVV10", "program": "Our DFT code for the forces and phonopy 4.13 for the dynamical matrices, with our own scripts for the force constants, their interpolation and the sums", "known_error": "In our tests of r²SCAN, 11 of 136 crystals with a measured structure had an imaginary mode, and in 7 crystals whose lowest mode was at 20i to 73i cm⁻¹, VASP's lay within 9 cm⁻¹ of it. Those tests had phonopy's usual interpolation, and not this one, which hasn't been tested against measurement. It's least sure for the softest sound waves, which it can make too stiff or too soft, above all in layers, chains or molecules."}, "notes": ["The force constants are from frozen waves at 4 distinct wavevectors, on a superlattice that is at least 11 Å across.", "The electrons are smeared by 0.15 eV, which weakens any anomaly that comes from the Fermi surface.", "The zone's boundary is listed only where a wave doubles the cell.", "In a metal an imaginary mode can depend on the functional: in our test on a compound without moments, one of about 70i cm⁻¹ in r²SCAN was a real 75 in PBEsol.", "The k-points can move a metal's low modes far: in our tests a denser mesh raised one by half in one metal, and made a large imaginary one real in another.", "A negative frequency is an imaginary one.", "Wavevectors q are in the reciprocal axes of the conventional cell.", "The values leave out spin–orbit coupling."], "caution": "Some of these results are doubtful; see the notes after them.", "structure": {"cell": {"a": 5.954, "c": 11.577}, "sites": [["Au", "2a", 0, 0, 0], ["Au", "2c", 0, 0.5, 0.25], ["In", "2b", 0, 0, 0.5], ["Ga", "2d", 0, 0.5, 0.75], ["Se", "8g", 0.2359, 0.2607, 0.8687]], "relaxed_in": "r²SCAN+rVV10", "starting_structure": "a calculated one from the Alexandria database"}, "values": {"has_imaginary_modes": true, "most_imaginary_frequency_cm-1": -28, "most_imaginary_at": "Γ", "highest_frequency_cm-1": 245, "optical_frequencies_at_gamma_cm-1": [-28, -28, -22, 33, 46, 46, 102, 102, 127, 139, 156, 156, 171, 174, 194, 202, 202, 213, 234, 234, 234], "frequencies_at_zone_boundary_cm-1": {"q = (0, 0, 1)": [-24, -24, 13, 19, 28, 28, 51, 51, 88, 104, 106, 106, 147, 151, 151, 158, 185, 186, 206, 206, 220, 237, 237, 245], "q = (1/2, 1/2, 0)": [-19, -11, 16, 19, 27, 31, 51, 55, 79, 96, 113, 117, 146, 148, 156, 160, 181, 188, 203, 211, 213, 234, 237, 238], "q = (1/2, 0, 1/2)": [-19, -17, -8, 26, 33, 39, 51, 59, 82, 105, 108, 118, 142, 156, 159, 161, 169, 184, 205, 212, 215, 229, 240, 243]}, "dispersion_cm-1": {"(ζ, 0, 0)": {"ζ = 0": [-28, -28, -22, 0, 0, 0, 33, 46, 46, 102, 102, 127, 139, 156, 156, 171, 174, 194, 202, 202, 213, 234, 234, 234], "ζ = 1/4*": [-25, -24, -16, 20, 32, 34, 38, 54, 56, 101, 107, 125, 138, 155, 158, 169, 172, 189, 205, 207, 212, 230, 236, 238], "ζ = 1/2*": [-20, -14, -8, 25, 33, 40, 50, 62, 78, 102, 110, 121, 140, 156, 161, 163, 168, 184, 205, 211, 215, 229, 240, 243], "ζ = 3/4*": [-21, -19, 14, 19, 30, 33, 51, 58, 85, 102, 107, 115, 143, 154, 157, 160, 175, 184, 206, 210, 217, 235, 240, 243], "ζ = 1": [-24, -24, 13, 19, 28, 28, 51, 51, 88, 104, 106, 106, 147, 151, 151, 158, 185, 186, 206, 206, 220, 237, 237, 245]}, "(ζ, ζ, 0)": {"ζ = 0": [-28, -28, -22, 0, 0, 0, 33, 46, 46, 102, 102, 127, 139, 156, 156, 171, 174, 194, 202, 202, 213, 234, 234, 234], "ζ = 1/8*": [-27, -25, -16, 14, 19, 32, 33, 49, 53, 102, 104, 126, 138, 154, 158, 170, 174, 191, 204, 205, 212, 232, 235, 236], "ζ = 1/4*": [-24, -21, -11, 23, 32, 35, 49, 52, 68, 102, 107, 122, 138, 152, 159, 167, 175, 189, 207, 208, 210, 231, 236, 239], "ζ = 3/8*": [-20, -15, 5, 25, 28, 35, 51, 56, 77, 98, 111, 118, 140, 152, 155, 163, 179, 189, 205, 210, 212, 233, 237, 238], "ζ = 1/2": [-19, -11, 16, 19, 27, 31, 51, 55, 79, 96, 113, 117, 146, 148, 156, 160, 181, 188, 203, 211, 213, 234, 237, 238]}, "(0, 0, ζ)": {"ζ = 0": [-28, -28, -22, 0, 0, 0, 33, 46, 46, 102, 102, 127, 139, 156, 156, 171, 174, 194, 202, 202, 213, 234, 234, 234], "ζ = 1/4*": [-28, -28, -18, 9, 9, 26, 32, 48, 48, 103, 103, 125, 140, 155, 155, 171, 176, 192, 203, 203, 214, 234, 234, 235], "ζ = 1/2*": [-26, -26, -13, 18, 18, 29, 50, 50, 53, 104, 104, 120, 141, 154, 154, 168, 179, 189, 204, 204, 217, 235, 235, 239], "ζ = 3/4*": [-25, -25, 4, 24, 25, 25, 51, 51, 76, 105, 105, 112, 145, 152, 152, 162, 183, 187, 205, 205, 219, 236, 236, 243], "ζ = 1": [-24, -24, 13, 19, 28, 28, 51, 51, 88, 104, 106, 106, 147, 151, 151, 158, 185, 186, 206, 206, 220, 237, 237, 245]}}, "density_of_states": {"bin_width_cm-1": 20, "percent_of_modes": [3, 12, 8, 3, 2, 10, 2, 11, 9, 4, 12, 10, 3], "percent_imaginary": 10.3}, "mean_frequency_cm-1": null, "zero_point_energy_meV_per_atom": null, "vibrational_entropy_J_per_K_mol_atoms": null, "isochoric_heat_capacity_J_per_K_mol_atoms": null}, "ground_state": {"method": "r²SCAN+rVV10", "program": "our DFT code", "energy_above_hull_meV_per_atom": 114, "magnetic_order": "none"}, "notes_on_the_results": {"notes": ["For the interpolation, each force constant is shared among its pair's periodic images, with weights that fall as the seventh power of their distance, and the shares are then adjusted to meet Born and Huang's conditions of rotational invariance and zero stress. That leaves the modes at the superlattice's own wavevectors as they were calculated.", "The imaginary modes weren't calculated again with more k-points, although too few can make one where the bands are steep.", "There are imaginary modes at 4 of the 4 wavevectors that were calculated. The lowest calculated mode is 28i cm⁻¹ at Γ. It has 77% of its kinetic energy on Au and 17% on Se, and moves the atoms mostly perpendicular to c. Au moves furthest. So the crystal, as calculated, would distort at 0 K, unless zero-point motion prevents it. Heat can make such a structure stable, which harmonic phonons can't show.", "The sums over the modes don't count as values, since they need every mode to be real. With every imaginary mode, which is 10.3% of all, taken as a real one of the same size, the sums over the zone give a mean frequency of 123 cm⁻¹, a zero-point energy of 22.9 meV per atom, and at 298 K an entropy of 47.0 and a heat capacity of 24.0 J/(K·mol of atoms). The lowest gap in the spectrum runs from 88 to 96 cm⁻¹.", "It's calculated as a metal, without LO–TO splitting, so if the real crystal has a gap, the top of each band of modes may be too low.", "The dispersion's lines are in the reciprocal axes of the conventional cell, and run from Γ up to the wave that doubles the primitive cell. A point with * is interpolated, which is least sure for the lowest branches, and can make a real mode imaginary, or an imaginary one real.", "The remaining notes are on the crystal's structure and ground state.", "The ground state's bands, in r²SCAN+rVV10, touch or overlap only slightly, and that functional can close a real gap."]}, "run_times": {"this_property": ["Our DFT code, r²SCAN+rVV10 single point, 59 runs: from 9 s (8 atoms, 576 k-points) to 2.6 min (16 atoms, 288 k-points) on 16 vCPUs, summing to 72 min.", "phonopy, phonon spectrum and thermal properties from given force constants (8 atoms): 2 s on 4 vCPUs (Intel Xeon).", "phonopy, phonon spectrum and thermal properties from given force constants (8 atoms): 3 s on 1 vCPU (Intel Xeon).", "phonopy, phonon density of states from given force constants (8 atoms): 1 s on 1 vCPU (Intel Xeon).", "phonopy, phonon dispersion from given force constants (8 atoms): 1 s on 1 vCPU (Intel Xeon).", "Together these used 19 vCPU-hours."]}}